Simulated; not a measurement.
{"formula": "Sr2ZnMoO6", "space_group": "I4/m", "property": "large polarons", "method": {"name": "r²SCAN, by Fröhlich's model and Feynman's solution of it, from the band masses, the Born charges and the vibrations at Γ", "program": "dft", "known_error": "In our tests on six simple semiconductors and halides, the electrons' coupling lay within 20% of the value that follows from measurements in five (listed by Devreese, arXiv:cond-mat/0004497) and was half of it in CuCl (whose measured phonon we took from memory), and holes, edges of d or f bands and compounds of Pb, Bi or Po weren't tested."}, "notes": ["Masses are in electron masses, at the polar phonons' energy from each band edge, and α is the Fröhlich coupling. The model leaves out short-range forces, which can trap a carrier whatever its α.", "Here k is in the reciprocal vectors of the cell that is given.", "The remaining notes are on the crystal's structure and ground state.", "The gap in r²SCAN is typically 20 to 30% too narrow, by our tests."], "caution": "Some of these results are doubtful; see the notes after them.", "values": {"electron_frohlich_coupling": 3.7, "electron_polaron_binding_meV": 263, "electron_polaron_mass_m_e": 5.1, "hole_frohlich_coupling": null, "hole_polaron_binding_meV": null, "hole_polaron_mass_m_e": null, "mean_longitudinal_polar_phonon_meV": 68}, "structure": {"cell": {"a": 5.562, "c": 8.019}, "sites": [["Sr", "4d", 0, 0.5, 0.25], ["Zn", "2a", 0, 0, 0], ["Mo", "2b", 0, 0, 0.5], ["O", "4e", 0, 0, 0.2607], ["O", "8h", 0.2189, 0.302, 0]], "relaxed_in": "r²SCAN", "starting_structure": "a measured one from the Crystallography Open Database"}, "ground_state": {"method": "r²SCAN", "program": "dft", "energy_above_hull_meV_per_atom": 3, "magnetic_order": "none"}, "notes_on_the_results": {"notes": ["ε∞ is 4.83 and ε₀ is 34.5, and 1/ε∞ − 1/ε₀, as a mean over directions, is 0.178. The longitudinal polar modes that screen most lie between 32 and 93 meV.", "Electrons, at the zone-boundary point k = (0.5, 0.5, 0): the conductivity mass is 2.0, and α uses ⟨√m⟩² = 2.1. Summed over the polar modes, α is 3.70, and with a mean phonon of 68 meV the length √(ħ/2mω) is 5.2 Å. The polaron is bound by 263 meV, and its mass is 5.1. With the band's anisotropy, the coupling adds to the polaron's mass, to first order, as α = 4.10 would in a round band. By direction and band, the masses run from about 1.3 to 5.4 or more, so one mass stands for them only roughly. So heavy a carrier, with so short a length, may really be a small polaron, which this model doesn't describe. Another valley at the zone-boundary point k = (0, 0, 1), 0.10 eV further from the gap, is left out.", "Holes, at the zone-boundary point k = (0.5, 0, 0.5): the conductivity mass is 1.0, and α uses ⟨√m⟩² = 1.7. Summed over the polar modes, α is 3.32, and with a mean phonon of 68 meV the length √(ħ/2mω) is 5.8 Å. That is only a few atomic spacings, so the model's values are rough, and the carrier may well trap itself and hop. The polaron is bound by 236 meV, and its mass is 2.5. With the band's anisotropy, the coupling adds to the polaron's mass, to first order, as α = 4.02 would in a round band. By direction and band, the masses run from about 0.58 to 45 or more, so one mass stands for them only roughly. The conductivity mass and the polaron's mass are unsure, since they depend on how the band is interpolated and averaged between the calculated directions. The band is no ellipsoid, and by a rough estimate its warping could change the polaron's mass by over a fifth. None of these numbers for the holes counts as a value, since in some directions their band turns back short of the energy at which its mass is fitted, so that the fitted masses jump from one direction to the next, and since in r²SCAN another valley at a point near k = (0.31, 0.17, 0.47), or a flat stretch of the band, lies within 0.05 eV of their edge, and the model leaves that out.", "Each band within 0.12 eV of an edge is calculated out to 0.4 Å⁻¹ from it, and interpolated smoothly between the calculated directions. The conductivity mass is from the carriers' mean squared speed in those bands, by Boltzmann's weights. Their kT is set to two fifths of the phonons' energy, so that a parabolic band's current would be carried at that energy.", "For the coupling and the range of masses, a band is taken as a parabola in each direction, which understates α and the polaron's mass where it flattens further out. Where it doesn't reach the phonons' energy, the parabola is fitted where it comes nearest to that, and is rough. In the coupling, a split-off band counts by its Boltzmann factor at 300 K, or is left out if it's over 0.04 eV away and flat in some direction. A polaron's mass is the conductivity mass times the factor that Feynman's whole solution gives for the ellipsoid that best fits its band.", "The lowest vibration at Γ, at 27 cm⁻¹, is too near zero to tell whether the crystal would distort."]}, "run_times": {"this_property": ["r²SCAN DFPT Γ-point phonons, permittivity and Born charges with their ground state (10 atoms, 5×5×5 k-mesh, 5×5×5 k-mesh for the density and further k-points of its own for the field's response): 21 s on 16 vCPUs (AMD EPYC).", "r²SCAN single point with band energies, 6 runs (10 atoms, 4×4×4 k-mesh): from 6 s (bands at 3 k-points) to 11 s (bands at 91 k-points) on 4 vCPUs (AMD EPYC), summing to 48 s.", "r²SCAN single point with band energies (10 atoms, 4×4×4 k-mesh, bands at 189 k-points): 9 s on 16 vCPUs (AMD EPYC).", "Together these used 11 vCPU-minutes."]}}